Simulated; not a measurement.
{"title": "Diffusion of Ir through HfC, by C vacancies", "series": ["Guests in HfC, on the C site", "Ir in conducting carbides, on a non-metal's site"], "method": "Plane-wave PAW DFT in our DFT code, in a neutral periodic cell of the ideal crystal, of fixed size, at 0 K, with no zero-point energy or spin–orbit coupling. The learned potentials PET-MAD-S 1.6 and PET-OMat-S 1.0 proposed starting structures, and give none of the values. r²SCAN relaxed them with quicker settings: a 2×2×2 k-mesh, a smearing of 0.2 eV, coarser grids, larger cores for a host's late metals, and plane waves that fade out around 390 eV. r²SCAN's energies are single points at those structures, on a 5×5×5 mesh (interpolated from a coarser one) with that cutoff at 570 eV and a search for lower electronic and magnetic states, and are extrapolated from a smearing of 0.1 eV to none. PBEsol, RPBE and optB86b-vdW gave single points on the coarse mesh, with spin only where r²SCAN has moments and with those structures stretched to each one's own lattice, and take r²SCAN's correction for the mesh.", "search": "As the barrier was high, each potential led a search of its own. In the one that is kept, the potential found 6 forms and tried 55 paths between them. Over both, r²SCAN made 16 relaxations, screened the saddles that could matter by single points, and made 4 climbing-image elastic bands, from bent starts. No saddle's vibrations were calculated. The search allows one vacancy, within 6.0 Å of the guest, and at most one host atom on a wrong site, so it leaves out clusters of vacancies. This is diffusion through the perfect lattice, while in a real film grain boundaries are often much faster.", "definitions": "The migration barrier is the highest saddle of the lowest path found on which the guest can travel without end, over the defect's lowest form. The pair has to travel as a whole, so the vacancy must also get round the guest, or leave it and come back. A binding energy is positive where the two attract. The activation energies are the highest saddle over the lone guest on its site, with and without the cost of making the vacancy, and hold at low temperature while few guests are paired. But where a vacancy costs less than the binding energy, most guests on these sites are paired in equilibrium, so the one with equilibrium vacancies counts from the pair, and equals the migration barrier. Clusters aren't allowed for. A guest that prefers another sort of site has to pay that difference too. A removed host atom goes to a reservoir at either of two limits. Each is where the host meets that pure element (hexagonal close-packed Hf; diamond) or, if that comes first, where the other element's vacancies cost nothing. Each method has its own limits, which are named as in r²SCAN. These are outer bounds, which ignore antisites, the host's other compounds and any that the guest would form. A relaxation volume is by how much the defect would swell a free crystal, and directions are on the conventional cell's three axes.", "known_errors": "Against measurements, the main method's activation energies with equilibrium vacancies, taken at a pure element's chemical potential or midway between the two and not at these records' narrower limits, were 51% off on average (2.25 eV, and at worst 101% too high, for Mo in MoSi₂) for 10 cases in TiC, ZrC, NbC, NiAl, MoSi₂, TiSi₂, CoSi₂ and TiN, and 9 were too high. That misses our mark for the values. The other functionals erred alike. The cell's size and the search's limits explain a part. The rest, which wasn't tested, is probably that real samples are off stoichiometry, and diffuse by clusters of defects or along boundaries. So diffusion in a real film may be many decades faster. The barrier wasn't checked apart from the other terms. In tests, a final mesh 1.6 times as dense moved 9 barriers by 0.01 eV on average (0.4% of their size, and 0.03 eV at most), and 21 vacancies' formation energies by 0.03 eV on average (1.4% of their size, and 0.13 eV at most). Cells of twice the size moved 14 barriers by 0.09 eV on average (3.0% of their size, and 0.39 eV at most), and 12 vacancies' formation energies by 0.07 eV on average (2.3% of their size, and 0.29 eV at most). VASP in our DFT code's place moved 7 barriers by 0.01 eV on average (0.3% of their size, and 0.02 eV at most), and 4 vacancies' formation energies by 0.01 eV on average (0.3% of their size, and 0.02 eV at most). The search can miss a lower path or form. Of 53 routes that a test searched again, twice as hard and with other potentials, 4 ended with a saddle or a resting form over 0.1 eV lower, and 2 with one that much higher, by up to 23% of the barrier. Binding energies are less sure in proportion. The denser mesh moved 7 of them by 0.03 eV on average (9% of their size, and 0.06 eV at most), and the larger cells moved 10 by 0.04 eV (10%, and 0.14 eV at most).", "host": {"name": "HfC", "structure": "rock salt", "space_group": "Fm-3m (225)", "r²SCAN lattice constants, Å": [4.641, 4.641, 4.641], "r²SCAN bulk modulus, GPa": 245, "supercell": "128 sites, at least 13.13 Å from their images", "formation energy, eV per atom": {"r²SCAN": -1.14, "PBEsol": -1.0, "RPBE": -0.97, "optB86b-vdW": -1.05}, "r²SCAN mean Bader charges, e": {"Hf": 2.07, "C": -2.07}, "r²SCAN chemical potentials, in eV from the pure elements'": {"Hf-rich (where C vacancies cost nothing)": {"Hf": -0.84, "C": -1.44}, "C-rich": {"Hf": -2.28, "C": 0.0}}}, "values": {"migration barrier, eV": {"r²SCAN": 3.33, "PBEsol": 3.05, "RPBE": 2.97, "optB86b-vdW": 3.22}, "vacancy's formation energy, eV": {"against pure C": {"r²SCAN": 1.44, "PBEsol": 1.22, "RPBE": 1.12, "optB86b-vdW": 1.42}, "Hf-rich (where C vacancies cost nothing)": {"r²SCAN": 0.0, "PBEsol": 0.0, "RPBE": 0.0, "optB86b-vdW": 0.0}, "C-rich": {"r²SCAN": 1.44, "PBEsol": 1.22, "RPBE": 1.12, "optB86b-vdW": 1.42}}, "activation energy with equilibrium vacancies, eV": {"Hf-rich (where C vacancies cost nothing)": {"r²SCAN": 3.33, "PBEsol": 3.05, "RPBE": 2.97, "optB86b-vdW": 3.22}, "C-rich": {"r²SCAN": 4.43, "PBEsol": 3.86, "RPBE": 3.73, "optB86b-vdW": 4.26}}, "binding energy of the lowest pair, eV": {"r²SCAN": 0.34, "PBEsol": 0.4, "RPBE": 0.36, "optB86b-vdW": 0.37}, "activation energy at a fixed concentration of vacancies, eV": {"r²SCAN": 2.99, "PBEsol": 2.65, "RPBE": 2.61, "optB86b-vdW": 2.84}, "r²SCAN binding energy of a pair 5.68 Å apart, partly with the quicker settings, eV": 0.12, "the path's highest hop that moves the guest": {"in which": "the guest moves 2.92 Å", "its top over the lowest pair, eV": {"r²SCAN": 1.38, "PBEsol": 1.31, "RPBE": 1.29, "optB86b-vdW": 1.42}}, "directions": "That barrier is for travel in all three dimensions.", "agreement": "r²SCAN, PBEsol, RPBE and optB86b-vdW put the migration barrier from 2.97 to 3.33 eV, a spread of 11% of r²SCAN's value."}, "rates": {"about": "Each is log₁₀ of a rate in s⁻¹, as ν exp(−E/kT) with that functional's energy. ν is 17 THz, the frequency in a sine-shaped well of the limiting hop's r²SCAN height, length and mass. That leaves out the entropy and the number of equivalent hops, which can add two or more decades, and an error of 0.1 eV is 0.75 decades at 400 °C.", "one pair's passages over the highest saddle": {"100 °C": {"r²SCAN": -31.8, "PBEsol": -28.0, "RPBE": -26.8, "optB86b-vdW": -30.2}, "400 °C": {"r²SCAN": -11.7, "PBEsol": -9.6, "RPBE": -9.0, "optB86b-vdW": -10.8}, "800 °C": {"r²SCAN": -2.4, "PBEsol": -1.1, "RPBE": -0.7, "optB86b-vdW": -1.9}}}, "the lowest form, in r²SCAN": {"form": "The guest is on a site of C, 0.18 Å from its centre. Empty site: C (3.1 Å from the guest).", "guest's nearest atoms' distances, Å": {"Hf": [2.44, 2.44, 2.5, 2.52, 2.57, 2.57]}, "guest's Bader charge, e": -1.74, "guest's Bader volume, Å³": 21.7, "guest's moment, μB": 0.0, "relaxation volume, Å³": 17.3, "atoms around the guest (x y z from it, Å)": "Hf -0.04 2.43 -0.27; Hf -0.04 -0.27 2.43; Hf 2.49 -0.15 -0.15; Hf -2.51 -0.14 -0.14; Hf -0.04 -0.13 -2.57; Hf -0.04 -2.57 -0.13; C 2.29 2.21 -0.13; C 2.29 -0.13 2.21; C -2.36 2.22 -0.12; C -2.36 -0.12 2.22; C -0.03 2.24 -2.46; C -0.03 -2.46 2.24; C 2.32 -0.13 -2.46; C 2.32 -2.46 -0.13; C -2.37 -0.12 -2.46; C -2.37 -2.46 -0.12; C -0.03 -2.46 -2.46"}, "the highest saddle, in r²SCAN": {"on a hop in which": "an atom of C moves 2.17 Å", "that atom's nearest atoms' distances, Å": {"Ir": [2.06], "Hf": [2.12, 2.17, 2.25], "C": [2.12]}, "guest's nearest atoms' distances, Å": {"C": [2.06], "Hf": [2.47, 2.5, 2.52, 2.52, 2.59, 2.59]}, "guest's Bader charge, e": -1.37, "guest's Bader volume, Å³": 19.8, "guest's moment, μB": 0.0, "relaxation volume, Å³": 22.8, "atoms around the guest (x y z from it, Å)": "C -1.38 1.25 0.87; Hf 0.29 2.45 -0.02; Hf 0.15 -0.14 -2.49; Hf 0.16 -0.22 2.51; Hf -2.50 -0.36 -0.04; Hf 0.13 -2.58 0.04; Hf 2.59 -0.11 0.04; C -2.18 -0.08 2.32; C 0.13 2.23 -2.28; C -2.21 -0.13 -2.29; C 2.48 2.24 0.05; C -2.23 -2.52 0.03; C 2.47 -0.12 -2.32; C 0.13 -2.47 -2.32; C 0.13 -2.44 2.37; C 2.46 -0.11 2.36"}, "path": {"about": "Energies here are r²SCAN's with the quicker settings, over form A, which is the lowest with the final ones. These hops can be repeated without end, and each round advances the guest by 1.64 Å along [1 -1 0] on average.", "forms": {"A": {"energy, eV": 0.0, "form": "The guest is on a site of C, 0.18 Å from its centre. Empty site: C (3.1 Å from the guest)."}, "B": {"energy, eV": 2.55, "form": "The guest is on a site of C, 0.09 Å from its centre. Empty or shared sites: C (3.2 Å from the guest), C (3.2 Å from the guest). An atom of C (2.0 Å from the guest) lies off the sites, 1.48 Å from an atom of C."}}, "hops": [{"from": "A", "to": "B", "in which": "an atom of C moves 2.17 Å", "top, eV": 3.27}, {"from": "B", "to": "A", "in which": "an atom of C moves 2.17 Å", "top, eV": 3.27}, {"from": "A", "to": "A", "in which": "the guest moves 2.92 Å", "top, eV": 1.33}]}, "run_times": ["r²SCAN relaxation of the perfect supercell, in our DFT code (128 atoms): 133 s on 16 vCPUs (AMD EPYC).", "r²SCAN single points at the full cutoff, on the fine mesh with a search for lower electronic states, and on the coarse mesh, in our DFT code, 6 runs (127 to 128 atoms): 47 to 79 s each on one H100.", "single points in PBEsol, RPBE, optB86b-vdW, in our DFT code, 4 runs (127 to 128 atoms): 12 to 31 s each on one H100.", "relaxations of a reference crystal or molecule in each functional, in our DFT code, 8 runs (1 to 8 atoms): 8 to 38 s each on 8 vCPUs (AMD EPYC, AMD EPYC 9755).", "a search for forms and paths with the learned potential PET-OMat-S 1.0, which only proposes structures (127 atoms): 718 s on 8 vCPUs (AMD EPYC).", "a stretch of the search for the lowest path, which is many r²SCAN relaxations and elastic bands, in our DFT code, 2 runs (127 atoms): 91 to 103 s each on one H100.", "a search for forms and paths with the learned potential PET-MAD-S 1.6, which only proposes structures (127 atoms): 1,261 s on 8 vCPUs (AMD EPYC).", "a search for single sites' forms with the learned potential PET-OMat-S 1.0, which only proposes structures, 2 runs (127 to 128 atoms): 83 to 535 s each on 4 vCPUs (AMD EPYC).", "r²SCAN relaxations of one site, in our DFT code, 2 runs (127 to 128 atoms): 105 to 467 s each on 8 vCPUs (AMD EPYC, AMD EPYC 9755)."]}